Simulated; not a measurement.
{"step": "acac* + O* → CH3C(O)CHC(CH2)O* + OH*", "abbreviations": {"acac": "acetylacetonate, C5H7O2"}, "face": "Rh(211)", "about": "Part of a network of reactions for the thermal atomic layer deposition of Rh on itself. The slab was cut from the crystal at rev-vdW-DF2's lattice (a = 3.811 Å), and is 8.4 Å thick, with its lowest 50% of atoms held. It has (111) terraces three atoms wide, between (100) steps. In rev-vdW-DF2's tests of this slab with Cl, CO and an adatom, a finer k-mesh than the energies' moved an energy of adsorption by up to 0.02 eV (1.3%), a wider cell (where the site was the same) by 0.006 eV (0.4%), and more held layers by 0.03 eV (1.7%), where the percentages are of those energies' mean size. The clean slab has no moment in rev-vdW-DF2, but r²SCAN+rVV10 has a magnetic state that is 2 meV an atom lower, which isn't used.", "method": "Plane-wave PAW DFT in our DFT code. rev-vdW-DF2 made the structures and vibrations, from starts that learned potentials proposed, and r²SCAN+rVV10, optB88-vdW and RPBE are single points on those structures. optB88-vdW is close kin to rev-vdW-DF2, so their agreement shows little, and RPBE has no dispersion, so it binds large fragments too weakly. A star marks what is adsorbed. Each fragment is alone in its cell on a clean face, where a film that grows is crowded and rough. Energies are electronic, with no zero-point energy unless they say so. The slab is Rh72, with its lowest 36 atoms held, in a cell of 1.07 nm² by 25 Å, with a dipole correction. Its k-mesh is 2×2 shifted for structures and 3×3 for energies, which are extrapolated from a Gaussian smearing of 0.2 eV. Each energy had a search for lower electronic states. rev-vdW-DF2's also tested for a magnet, and the other methods have spin only where it found one. Wavenumbers are with the slab held still, so by the reduced mass the stretch of a bond to one of its atoms is too low, by up to about half where that atom is much the lighter. Reactants and products are each at their lowest found, and apart, from runs that aren't among those timed here. Atoms count as bonded within 1.22 times the sum of their covalent radii plus 0.1 Å, and hollows of different stacking aren't told apart.", "search": "The learned potential PET-MAD began 18 scans and 40 guesses with the bonds half made, and refined the lowest, which it also tried at 24 other places. Another learned potential climbed from 32 copies of the lowest tops. DFT tried 3 of the lowest paths, and a lower one may exist. Moves between sites and conformers are taken to be faster than the step. One calculator jumped between all these structures, which is the likely cause of any warning on its trajectory's energy.", "known_errors": ["Against 15 barriers of small molecules on Ru, Rh, Ir and NiAl, derived from measurements (three are those of functionals that match molecular beams, one of them RPBE), the mean absolute error was 0.41 eV (46% of the mean size) in rev-vdW-DF2, 0.50 (55%) in r²SCAN+rVV10, 0.35 (39%) in optB88-vdW and 0.16 (18%) in RPBE. On average rev-vdW-DF2 put the 7 from the gas 0.56 eV (77%) too low, the 5 splittings on the surface 0.29 eV (31%) too low and the 3 recombinations 0.28 eV (22%) too high. In rev-vdW-DF2, 29 differences between them of over 0.2 eV (0.87 on average) were 58% off, and 86% had the right sign. So rev-vdW-DF2 missed our pass mark (0.2 eV and 25%, with differences under 50% off and 85% right in sign). RPBE met it. Trends between faces are barely tested. No measured case had a halogen, a precursor or a large ligand, or was on Mo or a silicide.", "A random 162 steps were searched again on PET-MAD alone, about three times as hard and from another seed. In rev-vdW-DF2 its top was over 0.1 eV lower (about 14% of a typical barrier) in 24, and that much higher in 11. Only 10 of the lower ones were converged saddles that lead to the products, and those were at most 0.5 eV lower.", "As a test of the program alone, VASP made r²SCAN+rVV10 single points on the same structures for 1099 steps of smaller fragments without spin. Its barriers differed from our DFT code's by a mean 0.004 eV (0.6% of their mean size), and by at most 0.03."], "outcome": "The top is a saddle that was converged on DFT's forces, with a negative curvature along its mode. DFT relaxations from its two sides gave the structures before and after it. Those could stop at 0.05 eV/Å, so either may be a shelf and no true minimum.", "top_above_the_reactants_eV": {"rev-vdW-DF2": 0.9, "r²SCAN+rVV10": 0.91, "optB88-vdW": 0.94, "RPBE": 1.2, "range": "0.30 eV, 30% of their mean size (0.04 eV without RPBE)"}, "reaction_energy_eV": {"rev-vdW-DF2": -0.33, "r²SCAN+rVV10": -0.44, "optB88-vdW": -0.28, "RPBE": -0.1, "range": "0.34 eV, 118% of their mean size (0.16 eV without RPBE)", "signs": "agree"}, "rates": {"about": "By transition-state theory, at kT/h over the highest in free energy of the top and the two sides, with no tunnelling, diffusion or count of equivalent paths. Where two fragments meet, a constant is per site, and is to be multiplied by both coverages. The adsorbate's atoms vibrate harmonically on a rigid slab, with imaginary modes and those under 50 cm⁻¹ raised to that, which understates the entropy of what is loosely bound.", "°C": [200, 300, 400], "forward": {"rev-vdW-DF2_zero_point_change_to_the_top_eV": -0.13, "rev-vdW-DF2_prefactor_over_the_top_at_300_°C_per_s": "1.9e+11", "log10_rate_constant_per_s": {"rev-vdW-DF2": [3.1, 4.5, 5.5], "r²SCAN+rVV10": [3.0, 4.4, 5.5], "optB88-vdW": [2.7, 4.2, 5.2], "RPBE": [-0.2, 1.8, 3.2], "range": [3.3, 2.7, 2.3], "range_without_RPBE": [0.4, 0.3, 0.3]}}, "backward": {"rev-vdW-DF2_zero_point_change_to_the_top_eV": -0.13, "rev-vdW-DF2_prefactor_over_the_top_at_300_°C_per_s": "1.3e+12", "log10_rate_constant_per_s": {"rev-vdW-DF2": [0.3, 2.4, 3.9], "r²SCAN+rVV10": [-0.9, 1.3, 3.0], "optB88-vdW": [0.5, 2.5, 4.0], "RPBE": [-0.4, 1.8, 3.3], "range": [1.4, 1.2, 1.0], "range_without_RPBE": [1.4, 1.2, 1.0]}}}, "in_rev-vdW-DF2": {"apart": {"acac*": "O to 1 Rh (×2); C to 1 Rh (×2)", "O*": "O to 2 Rh", "CH3C(O)CHC(CH2)O*": "C to 1 Rh (×4); O to 1 Rh (×2)", "OH*": "O to 2 Rh"}, "along_the_path": {"before": {"eV_against_the_top_on_the_structures_mesh": -0.6, "parting_C1–H2_Å": 1.1, "forming_H2–O15_Å": 2.17, "bonded": "O to 1 Rh; C to 1 Rh (×2); O to 2 Rh (×2)"}, "top": {"eV_against_the_top_on_the_structures_mesh": 0.0, "parting_C1–H2_Å": 1.47, "forming_H2–O15_Å": 1.16, "bonded": "O to 1 Rh; C to 1 Rh (×2); O to 2 Rh (×2)"}, "after": {"eV_against_the_top_on_the_structures_mesh": -0.08, "parting_C1–H2_Å": 1.92, "forming_H2–O15_Å": 1.0, "bonded": "O to 1 Rh; C to 1 Rh (×2); O to 2 Rh (×2)"}}, "at_the_top": {"bonds_to_the_slab_Å": {"O6–Rh(s)": [2.08], "C7–Rh(s)": [2.13], "C9–Rh(s)": [2.12], "O14–Rh(s)": [2.09, 2.21], "O15–Rh(s)": [1.98, 1.99]}, "own_bonds_Å": {"C1–C5": 1.41, "C5–O6": 1.3, "C5–C7": 1.49, "C7–C9": 1.49, "C9–C10": 1.51, "C9–O14": 1.34, "H2–O15": 1.16}, "bader_charge_e": -1.28, "bader_charges_e": {"C1": -0.16, "C5": 0.7, "O6": -1.05, "C7": -0.1, "C9": 0.53, "C10": 0.02, "O14": -0.98, "O15": -0.9}, "work_function_eV": {"clean": 5.15, "with_it": 4.8}, "d_band_centre_of_the_bonded_atoms_when_clean_eV": -1.69, "largest_move_of_a_slab_atom_Å": 0.12, "wavenumbers_cm-1": "1003i 105 119 136 175 185 192 225 249 270 288 312 393 411 464 514 550 560 631 637 670 777 889 917 959 966 995 1003 1108 1164 1192 1233 1248 1309 1343 1376 1419 1421 1485 2916 2941 3004 3017 3047 3109", "structure_Å": "C1 0.00 0.00 2.75; H2 -1.17 -0.38 1.96; H3 -0.50 0.66 3.47; H4 0.28 -0.99 3.12; C5 0.87 0.60 1.83; O6 1.83 -0.08 1.27; C7 0.73 2.04 1.50; H8 -0.18 2.50 1.91; C9 1.94 2.83 1.87; C10 2.85 2.41 3.00; H11 3.73 3.05 3.04; H12 2.30 2.51 3.96; H13 3.15 1.36 2.90; O14 1.91 4.15 1.64; O15 -2.05 -0.94 1.44; Rh(s) 2.54 0.48 -0.61; Rh(s) 0.48 2.23 -0.61; Rh(s) 2.97 3.07 0.03; Rh(s) 0.76 4.84 0.04; Rh(s) -3.36 -0.32 0.08; Rh(s) -1.27 -2.11 0.05"}}, "run_times": ["a search for a fragment's poses with the learned potential PET-MAD (86 atoms): 1,027 s on 16 vCPUs (Intel Xeon).", "a search for a step's saddles with the learned potential PET-MAD (87 atoms): 1,514 s on 16 vCPUs (AMD EPYC).", "rev-vdW-DF2 search for a saddle and its ends in our DFT code, with the learned potential PET-MAD choosing the steps (87 atoms): 1,052 s on 16 vCPUs (AMD EPYC).", "rev-vdW-DF2 relaxation of a slab in our DFT code (72 atoms): 34 s on 16 vCPUs (AMD EPYC).", "rev-vdW-DF2 single point on a slab in our DFT code, with a search for lower electronic states, 3 runs (72 to 87 atoms): 25 to 645 s each on 16 vCPUs (AMD EPYC, Intel Xeon).", "r²SCAN+rVV10 single point on a slab in our DFT code, with a search for lower electronic states, 2 runs (72 to 87 atoms): 122 to 228 s each on 16 vCPUs (AMD EPYC).", "optB88-vdW single point on a slab in our DFT code, with a search for lower electronic states, 2 runs (72 to 87 atoms): 38 to 69 s each on 16 vCPUs (AMD EPYC).", "RPBE single point on a slab in our DFT code, with a search for lower electronic states, 2 runs (72 to 87 atoms): 29 to 72 s each on 16 vCPUs (AMD EPYC, Intel Xeon).", "searches for saddles and their ends with a learned potential, and not DFT (87 atoms): 17 s on one shared H100.", "rev-vdW-DF2 force constants of an adsorbate by finite differences in our DFT code, 3 runs (87 atoms): 831 to 2,015 s each on 16 vCPUs (Intel Xeon)."]}